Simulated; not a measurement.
{"formula": "CaZrGeO5", "space_group": "P-1", "property": "point defect", "of": {"defect": "F on O's site", "site": ["O", "2i", 0.2829, 0.3748, 0.6045]}, "method": {"name": "HSE06 supercell at one k-point, with the atoms held where r²SCAN left them after a search in PBEsol, and corrected for its size", "program": "VASP 6.6.1, with our DFT code for the band gap and the permittivities, and pydefect 0.10.1 for the correction", "known_error": "Twenty donors' levels were 0.13 eV from measured ones on average, but the eight deeper than 0.1 eV were 0.3 off and the worst 1.2."}, "notes": ["Only the nearest neighbours are listed, so longer bonds may be left out.", "The remaining notes are on the crystal's structure and ground state.", "The gap in r²SCAN is typically 20 to 30% too narrow, by our tests."], "caution": "Some of these results are doubtful; see the notes after them.", "values": {"host_band_gap_eV": 5.67, "stable_charges": [1, -1], "transition_levels": [{"charges": "+1/-1", "above_valence_band_eV": 3.99, "below_conduction_band_eV": 1.68}]}, "structure": {"cell": {"a": 5.579, "b": 5.79, "c": 7.469, "alpha": 104.42, "beta": 101.78, "gamma": 107.29}, "sites": [["Ca", "2i", 0.3462, 0.6811, 0.2052], ["Zr", "1a", 0, 0, 0], ["Zr", "1b", 0, 0, 0.5], ["Ge", "2i", 0.3148, 0.6747, 0.7508], ["O", "2i", 0.0734, 0.6627, 0.8728], ["O", "2i", 0.1028, 0.9303, 0.2509], ["O", "2i", 0.2829, 0.3748, 0.6045], ["O", "2i", 0.3112, 0.891, 0.6251], ["O", "2i", 0.3975, 0.2459, 0.0567]], "relaxed_in": "r²SCAN", "starting_structure": "a calculated one from the Materials Project"}, "ground_state": {"method": "r²SCAN", "program": "our DFT code", "energy_above_hull_meV_per_atom": 10, "magnetic_order": "none"}, "notes_on_the_results": {"notes": ["Charges from +1 to −1 were calculated, in a supercell of 80 atoms whose images lie 10.5 Å apart. There, at one mean-value k-point, away from Γ, VASP relaxed 14 defect structures with PBEsol, and then, with r²SCAN, the best at each charge that the defect held. A relaxation stops, often at its first step in the second functional, once it is predicted to gain under 4 meV more in the first or 8 meV in the second, and that gain is counted. One that runs out of steps may have up to 50 meV left. The size correction (after Kumagai and Oba) uses a static permittivity of 13 to 20 by axis. Of three sites it is on the one that is lowest at a charge of +1, by 0.11 and 0.17 eV in PBEsol. Its other charges were started only there, and on another site its levels may differ. Of the five sites that O has, only three were calculated.", "VASP then ran HSE06 on three of the defect's structures and on the perfect cell, with the atoms held. Those are the states that were stable in r²SCAN or might become so, and the hybrid hasn't tested any other charge. The valence-band top is the perfect cell's highest level, moved by r²SCAN's step from its k-point to the true top, and the gap of 5.7 eV is HSE06's by our DFT code.", "As the Fermi level rises through the gap, the defect's charge goes from +1 to −1. (+1/−1) lies 3.99 eV above the valence-band top and 1.68 eV below the conduction-band bottom. It takes more than one electron at once (negative U), and there the charge 0 lies 0.53 eV higher.", "Counting from the valence-band top, the study from r²SCAN's energies, in the same gap, has (+1/−1) at 3.88 eV.", "At a charge of +1, it has 1 Ge at 1.85 Å, 1 Zr at 2.33 Å and 1 Ca at 2.53 Å, where O had 1 Ge at 1.74 Å, 1 Zr at 2.10 Å and 1 Ca at 2.41 Å. At a charge of −1, it has 1 Zr at 2.14 Å, 1 Ca at 2.21 Å, 3 O at 2.51 to 2.60 Å and 1 Ge at 2.57 Å, where O had 1 Ge at 1.74 Å, 1 Zr at 2.10 Å and 1 Ca at 2.41 Å, and lies 1.1 Å off the site.", "HSE06 often makes so wide a gap too narrow, by a few tenths of an eV or, in the widest, by over 2 eV, so levels may lie further from one edge or both than is given, and one just inside the true gap may be missed."]}, "run_times": {"this_property": ["Our DFT code, r²SCAN single point (16 atoms, 48 k-points): 13 s on 4 vCPUs (AMD EPYC).", "Our DFT code, HSE06 single point with band energies (16 atoms, 36 k-points, bands at 2 k-points): 76 s on 16 vCPUs (AMD EPYC).", "Our DFT code, r²SCAN single point with band energies (16 atoms, 120 k-points, bands at 4 k-points): 9 s on 16 vCPUs (AMD EPYC).", "Our DFT code, r²SCAN DFPT Γ-point phonons, permittivity and Born charges with their ground state (16 atoms, 48 k-points, further k-points of its own for the field's response): 41 s on 16 vCPUs (AMD EPYC).", "pydefect, finite-size charge corrections, 15 runs: 2 to 3 s each on 4 vCPUs (AMD EPYC), summing to 39 s.", "Its runs, timed or not, include those on the perfect crystal, and the semilocal search for the defect's structures."]}}